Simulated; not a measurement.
{"molecule": "Y(NH2)(NEtMe)2", "what": "How amidobis(ethylmethylamido)yttrium ionises, takes up an electron and breaks into ions, in the gas", "formula": "C6H18N3Y", "ligands": {"NH2": "amido", "NEtMe": "ethylmethylamido"}, "about": "Each species is calculated as one molecule in vacuum, in its lowest form found. Molecules are chosen to fill series, and some have never been made.", "series": ["The ions of M(NH2)(NEtMe)2, in the gas", "The ions of Y(NEtMe)2X, in the gas", "The ions of Y(NH2)X2, in the gas", "Ions by the loss of NH2 from M(NH2)(NEtMe)2, in the gas", "Ions by the loss of X from Y(NEtMe)2X, in the gas", "Ions by the loss of NH2 from Y(NH2)X2, in the gas", "Ions by the loss of NEtMe from M(NH2)(NEtMe)2, in the gas", "Ions by the loss of NEtMe from Y(NEtMe)2X, in the gas", "Ions by the loss of X from Y(NH2)X2, in the gas"], "method": {"program": "PySCF 2.15.1, with density fitting. Our own code converges most of its orbitals, by direct minimisation, moves the atoms, and does some of its sums in a faster order.", "structures": "Relaxed in ωB97X-D3(BJ) and def2-TZVP (def2-SVP on C and H past 12 atoms), with core potentials beyond Kr, and with diffuse s and p functions for an anion. Differences of its forces gave the harmonic vibrations. Hirshfeld's charges and spins rest on spherical, spin-restricted Hartree–Fock atoms in their ground configurations, with fractional fillings.", "search": "A neutral's shapes, conformers and spins were searched with the learned potential OrbMol-v2, and then with DFT. Each ion was relaxed in its likely spins, first in def2-SVP, from the neutral's structure, from forms that the potential proposed and, with up to 8 atoms, from stretched and bent ones. It's the lowest form that any start reached, even if its bonds changed. Other isomers weren't searched for, and may lie lower.", "energies": "Differences of single points on those structures, with all electrons and scalar relativity (X2C), in x2c-TZVPPall with diffuse s, p and d functions (on H, x2c-TZVPall with a diffuse s). Each electronic state is the lowest found in ωB97X-D3(BJ), and the other methods start from it. Open shells are unrestricted, and so is a singlet where that was found to lower it. The main method is ωB97M-V, whose VV10 term is added after convergence, and B2GP-PLYP is a double hybrid. Each species has the spin that is lowest in ωB97M-V, unless all three other functionals put another lower. PBE0, and r²SCAN more so, tend to spread a hole or an extra electron too widely, which makes such ions too stable. An anion counts only if it holds its electron, in ωB97M-V and at its own structure, since the energy of one that doesn't depends on the basis.", "shared_terms": "Every method's value includes the same spin–orbit shift, from two-component X2C with Boettger's screening, in a split-valence basis, with 30% exact and 70% non-collinear Slater exchange, whose spin part is scaled where a transition metal's spin would otherwise change. In tests that scaling itself lowered a state by up to 0.14 eV (2% of an ionisation energy), and which states had it isn't recorded. The shift can also miss much of a degenerate level's lowering, which matters most in small radicals of heavy metals. Adiabatic values and thresholds are for 0 K, with the same unscaled zero-point energies. Vertical ones have none. An affinity is positive where the anion lies below the neutral.", "neutrals_whose_search_was_refined_in_PBE0-D3(BJ)_in_dft": ["Y(NH2)(NEtMe)2", "Y(NEtMe)2", "NH2", "NEtMe"]}, "checks_against_measurements": ["On 24 measured vertical ionisation energies of transition metals' compounds (d⁰ and d¹⁰ halides and oxides, metallocenes and two carbonyls), ωB97M-V is off by a mean of 0.22 eV (2.3%), which passes the limit of 5% that was set beforehand, as do its trends. It had no case like this one, so this counts as unchecked.", "On 23 measured adiabatic ionisation energies of transition metals' compounds (small oxides, carbonyls, Cp compounds and three monofluorides), ωB97M-V is off by a mean of 0.22 eV (2.9%), which passes the limit of 5% that was set beforehand, as do its trends. It had no case like this one, so this counts as unchecked.", "On 36 measured adiabatic electron affinities of transition metals' compounds (mostly oxides and carbonyls, with only two halides), ωB97M-V is off by a mean of 0.20 eV (9.8%), which passes the limit of 12% that was set beforehand, as do its trends. It had no case like this one, so this counts as unchecked.", "On 14 measured vertical detachment energies (two thirds of them of metal halides' closed-shell anions), ωB97M-V is off by a mean of 0.13 eV (2.7%), but that is too few to judge. It gave no value for 1 more. Its mean signed error is -2.0%, and its largest is 0.22 eV. Its differences between related molecules are 17% off, and 5 of the 5 that are clearly not zero have the right sign. The other methods' mean errors are PBE0-D3(BJ) 11.1% on 14, r²SCAN-D4 15.0% on 14, B2GP-PLYP-D3(BJ) 5.4% on 14, CCSD(T) 1.2% on 14.", "On 16 measured thresholds of dissociative ionisation (of halomethanes, three hydrides and three carbonyls), ωB97M-V is off by a mean of 0.25 eV (2.1%), which passes the limit of 3% that was set beforehand, as do its trends. It had no case like this one, so this counts as unchecked.", "Vertical affinities and the other thresholds have no check of their own."], "check_of_the_search": "120 of these molecules, of up to 25 atoms, were drawn at random and calculated again from other starts, with twice the search. Of 63 main-group ones, 59 kept their ionisation energies and adiabatic affinity within 0.05 eV (about 0.5% of an ionisation energy), and in 1 a value changed by over 0.2 eV or only one search found the ion. Of 57 with a transition metal, 54 kept their ionisation energies and adiabatic affinity within 0.05 eV (about 0.5% of an ionisation energy), and in none a value changed by over 0.2 eV or only one search found the ion.", "check_in_a_second_code": "Psi4 1.11 repeated ωB97M-V's single points for 56 small molecules drawn at random, from its own first guess and with no search for the electronic state. Of 99 adiabatic ionisation energies and affinities, 88 agree within 0.02 eV (about 0.2% of an ionisation energy, or 1% of an affinity), and 9 differ by over 0.1 eV. In 8 of those Psi4's total energies are the higher, as they would be if it stopped in a higher state. The median difference is 0.3 meV. ", "ionisation": {"vertical_ionisation_energy": {"eV": {"ωB97M-V": 7.38, "PBE0-D3(BJ)": 6.93, "r²SCAN-D4": 6.65, "B2GP-PLYP-D3(BJ)": 7.38}, "agreement": "They agree on its sign, and span 0.73 eV (10% of ωB97M-V's).", "of_which_eV": {"spin–orbit": 0.0}}, "adiabatic_ionisation_energy": {"the_ion_is": "rearranged", "eV": {"ωB97M-V": 6.74, "PBE0-D3(BJ)": 6.57, "r²SCAN-D4": 6.42, "B2GP-PLYP-D3(BJ)": 6.73}, "agreement": "They agree on its sign, and span 0.32 eV (5% of ωB97M-V's).", "of_which_eV": {"zero-point": -0.02, "spin–orbit": 0.0}}, "the_ion's_relaxation_from_the_neutral's_structure_in_ωB97M-V_eV": -0.62, "the_orbital_that_is_emptied_in_ωB97M-V": {"percent_on": {"N 2p": 73, "H 1s": 18, "Y 4d": 4}, "rms_radius_Å": 1.7, "without_that_electron_it_is_a": "doublet"}, "notes": ["Y(NH2)(NEtMe)2⁺ has 1 new Y–C contact at a bonding distance (2.74 Å).", "A spectrum is unlikely to show the adiabatic value, since that form is so unlike the neutral, and a barrier may lie between them."]}, "attachment": {"adiabatic_electron_affinity": {"eV": {"ωB97M-V": 0.23, "PBE0-D3(BJ)": 0.4, "r²SCAN-D4": 0.44, "B2GP-PLYP-D3(BJ)": 0.33}, "agreement": "They agree on its sign, and span 0.21 eV (91% of ωB97M-V's).", "of_which_eV": {"zero-point": 0.09, "spin–orbit": 0.0}}, "anion's_vertical_detachment_energy": {"eV": {"ωB97M-V": 0.5, "PBE0-D3(BJ)": 0.67, "r²SCAN-D4": 0.68, "B2GP-PLYP-D3(BJ)": 0.61}, "agreement": "They agree on its sign, and span 0.18 eV (36% of ωB97M-V's).", "of_which_eV": {"spin–orbit": 0.0}}, "the_extra_electron's_orbital_in_the_relaxed_anion_in_ωB97M-V": {"percent_on": {"Y 5s": 42, "Y 4d": 21, "beyond the free atoms' filled and partly filled shells": 32}, "rms_radius_Å": 2.9, "without_that_electron_it_is_a": "singlet"}, "notes": ["At the neutral's structure, Y(NH2)(NEtMe)2⁻ isn't bound in these calculations, so no vertical affinity is given."]}, "breaking": {"a_threshold_is": "The least energy that an electron has to bring, for two parts at rest in their lowest forms. An ion can appear later than that, since no barrier or rate of breaking is calculated, and attachment happens only at the molecule's resonances, which aren't calculated either. A negative threshold means that the step gives out energy. To break a bond into neutrals or an ion pair, an electron usually has to excite the molecule first, which can take several eV more than the energy given. Only the breaks that are listed were calculated, and another, such as one within a ligand or the loss of H2 or HX, may need less.", "breaks": [{"parts": [{"species": "Y(NEtMe)2", "name": "bis(ethylmethylamido)yttrium", "spins": {"Y(NEtMe)2": "doublet", "Y(NEtMe)2⁺": "singlet", "Y(NEtMe)2⁻": "singlet"}, "in_ωB97M-V_eV": {"adiabatic ionisation energy, to Y(NEtMe)2⁺ (rearranged)": 4.77, "adiabatic electron affinity": 0.74}, "notes": ["Y(NEtMe)2⁺ has 2 new Y–C contacts at a bonding distance (2.81 Å).", "In the search's def2-SVP, the lowest form with the neutral's bonds is a singlet 0.4 eV higher, which may not be a minimum."]}, {"species": "NH2", "name": "amino radical", "spins": {"NH2": "doublet", "NH2⁺": "triplet", "NH2⁻": "singlet"}, "in_ωB97M-V_eV": {"adiabatic ionisation energy": 11.11, "adiabatic electron affinity": 0.67}}], "thresholds": [{"bond dissociation energy at 0 K": "Y(NH2)(NEtMe)2 → Y(NEtMe)2 + NH2", "eV": {"ωB97M-V": 4.26, "PBE0-D3(BJ)": 4.01, "r²SCAN-D4": 3.97, "B2GP-PLYP-D3(BJ)": 4.16}, "agreement": "They agree on its sign, and span 0.29 eV (7% of ωB97M-V's).", "of_which_eV": {"zero-point": -0.14, "spin–orbit": 0.0}}, {"dissociative ionisation": "e⁻ + Y(NH2)(NEtMe)2 → Y(NEtMe)2⁺ (rearranged) + NH2 + 2 e⁻", "eV": {"ωB97M-V": 9.02, "PBE0-D3(BJ)": 8.85, "r²SCAN-D4": 8.79, "B2GP-PLYP-D3(BJ)": 8.96}, "agreement": "They agree on its sign, and span 0.23 eV (3% of ωB97M-V's).", "of_which_eV": {"zero-point": -0.11, "spin–orbit": 0.0}, "dissociation_energy_of_Y(NH2)(NEtMe)2⁺_into_these_in_ωB97M-V_eV": 2.28}, {"dissociative ionisation": "e⁻ + Y(NH2)(NEtMe)2 → Y(NEtMe)2 + NH2⁺ + 2 e⁻", "eV": {"ωB97M-V": 15.36, "PBE0-D3(BJ)": 15.11, "r²SCAN-D4": 15.05, "B2GP-PLYP-D3(BJ)": 15.24}, "agreement": "They agree on its sign, and span 0.31 eV (2% of ωB97M-V's).", "of_which_eV": {"zero-point": -0.2, "spin–orbit": 0.0}, "dissociation_energy_of_Y(NH2)(NEtMe)2⁺_into_these_in_ωB97M-V_eV": 8.62}, {"dissociative attachment": "e⁻ + Y(NH2)(NEtMe)2 → Y(NEtMe)2⁻ + NH2", "eV": {"ωB97M-V": 3.52, "PBE0-D3(BJ)": 3.4, "r²SCAN-D4": 3.41, "B2GP-PLYP-D3(BJ)": 3.49}, "agreement": "They agree on its sign, and span 0.12 eV (3% of ωB97M-V's).", "of_which_eV": {"zero-point": -0.2, "spin–orbit": 0.0}, "dissociation_energy_of_Y(NH2)(NEtMe)2⁻_into_these_in_ωB97M-V_eV": 3.75}, {"dissociative attachment": "e⁻ + Y(NH2)(NEtMe)2 → Y(NEtMe)2 + NH2⁻", "eV": {"ωB97M-V": 3.59, "PBE0-D3(BJ)": 3.47, "r²SCAN-D4": 3.44, "B2GP-PLYP-D3(BJ)": 3.51}, "agreement": "They agree on its sign, and span 0.15 eV (4% of ωB97M-V's).", "of_which_eV": {"zero-point": -0.15, "spin–orbit": 0.0}, "dissociation_energy_of_Y(NH2)(NEtMe)2⁻_into_these_in_ωB97M-V_eV": 3.82}, {"ion pair": "e⁻ + Y(NH2)(NEtMe)2 → Y(NEtMe)2⁺ (rearranged) + NH2⁻ + e⁻", "eV": {"ωB97M-V": 8.35, "PBE0-D3(BJ)": 8.31, "r²SCAN-D4": 8.26, "B2GP-PLYP-D3(BJ)": 8.31}, "agreement": "They agree on its sign, and span 0.09 eV (1% of ωB97M-V's).", "of_which_eV": {"zero-point": -0.12, "spin–orbit": 0.0}}]}, {"parts": [{"species": "Y(NH2)(NEtMe)", "name": "amido(ethylmethylamido)yttrium", "spins": {"Y(NH2)(NEtMe)": "doublet", "Y(NH2)(NEtMe)⁺": "singlet", "Y(NH2)(NEtMe)⁻": "singlet"}, "in_ωB97M-V_eV": {"adiabatic ionisation energy, to Y(NH2)(NEtMe)⁺ (rearranged)": 5.09, "adiabatic electron affinity": 0.73}, "notes": ["Y(NH2)(NEtMe)⁺ has 1 new Y–C contact at a bonding distance (2.78 Å).", "In the search's def2-SVP, the lowest form with the neutral's bonds is a singlet 0.2 eV higher, which may not be a minimum."]}, {"species": "NEtMe", "name": "ethylmethylaminyl radical", "spins": {"NEtMe": "doublet", "NEtMe⁺": "singlet", "NEtMe⁻": "singlet"}, "in_ωB97M-V_eV": {"adiabatic ionisation energy, to NEtMe⁺ (rearranged)": 5.19, "adiabatic electron affinity": 0.57}, "notes": ["NEtMe⁺ has 1 stretched or broken C–H bond (1.97 Å) and 1 new N–H contact at a bonding distance (1.02 Å).", "In the search's def2-SVP, the lowest form with the neutral's bonds is a triplet 3.6 eV higher, which may not be a minimum."]}], "thresholds": [{"bond dissociation energy at 0 K": "Y(NH2)(NEtMe)2 → Y(NH2)(NEtMe) + NEtMe", "eV": {"ωB97M-V": 3.59, "PBE0-D3(BJ)": 3.38, "r²SCAN-D4": 3.31, "B2GP-PLYP-D3(BJ)": 3.6}, "agreement": "They agree on its sign, and span 0.29 eV (8% of ωB97M-V's).", "of_which_eV": {"zero-point": -0.11, "spin–orbit": 0.0}}, {"dissociative ionisation": "e⁻ + Y(NH2)(NEtMe)2 → Y(NH2)(NEtMe)⁺ (rearranged) + NEtMe + 2 e⁻", "eV": {"ωB97M-V": 8.68, "PBE0-D3(BJ)": 8.53, "r²SCAN-D4": 8.43, "B2GP-PLYP-D3(BJ)": 8.75}, "agreement": "They agree on its sign, and span 0.32 eV (4% of ωB97M-V's).", "of_which_eV": {"zero-point": -0.08, "spin–orbit": 0.0}, "dissociation_energy_of_Y(NH2)(NEtMe)2⁺_into_these_in_ωB97M-V_eV": 1.94}, {"dissociative ionisation": "e⁻ + Y(NH2)(NEtMe)2 → Y(NH2)(NEtMe) + NEtMe⁺ (rearranged) + 2 e⁻", "eV": {"ωB97M-V": 8.79, "PBE0-D3(BJ)": 8.66, "r²SCAN-D4": 8.67, "B2GP-PLYP-D3(BJ)": 8.77}, "agreement": "They agree on its sign, and span 0.13 eV (1% of ωB97M-V's).", "of_which_eV": {"zero-point": 0.02, "spin–orbit": 0.0}, "dissociation_energy_of_Y(NH2)(NEtMe)2⁺_into_these_in_ωB97M-V_eV": 2.05}, {"dissociative attachment": "e⁻ + Y(NH2)(NEtMe)2 → Y(NH2)(NEtMe)⁻ + NEtMe", "eV": {"ωB97M-V": 2.86, "PBE0-D3(BJ)": 2.76, "r²SCAN-D4": 2.75, "B2GP-PLYP-D3(BJ)": 2.91}, "agreement": "They agree on its sign, and span 0.16 eV (6% of ωB97M-V's).", "of_which_eV": {"zero-point": -0.15, "spin–orbit": 0.0}, "dissociation_energy_of_Y(NH2)(NEtMe)2⁻_into_these_in_ωB97M-V_eV": 3.1}, {"dissociative attachment": "e⁻ + Y(NH2)(NEtMe)2 → Y(NH2)(NEtMe) + NEtMe⁻", "eV": {"ωB97M-V": 3.03, "PBE0-D3(BJ)": 2.89, "r²SCAN-D4": 2.8, "B2GP-PLYP-D3(BJ)": 3.03}, "agreement": "They agree on its sign, and span 0.23 eV (8% of ωB97M-V's).", "of_which_eV": {"zero-point": -0.19, "spin–orbit": 0.0}, "dissociation_energy_of_Y(NH2)(NEtMe)2⁻_into_these_in_ωB97M-V_eV": 3.26}, {"ion pair": "e⁻ + Y(NH2)(NEtMe)2 → Y(NH2)(NEtMe)⁻ + NEtMe⁺ (rearranged) + e⁻", "eV": {"ωB97M-V": 8.05, "PBE0-D3(BJ)": 8.04, "r²SCAN-D4": 8.12, "B2GP-PLYP-D3(BJ)": 8.08}, "agreement": "They agree on its sign, and span 0.08 eV (1% of ωB97M-V's).", "of_which_eV": {"zero-point": -0.02, "spin–orbit": 0.0}}]}], "notes": ["In ωB97M-V the lowest dissociative ionisation here is e⁻ + Y(NH2)(NEtMe)2 → Y(NH2)(NEtMe)⁺ (rearranged) + NEtMe + 2 e⁻, at 8.68 eV. It's the lowest in the other methods too.", "Of the thresholds given, the lowest whose ion keeps its own bonds is e⁻ + Y(NH2)(NEtMe)2 → Y(NEtMe)2 + NH2⁺ + 2 e⁻, at 15.36 eV.", "In ωB97M-V the lowest dissociative attachment here is e⁻ + Y(NH2)(NEtMe)2 → Y(NH2)(NEtMe)⁻ + NEtMe, at 2.86 eV. It's the lowest in the other methods too."]}, "structures": [{"species": "Y(NH2)(NEtMe)2", "spin": "singlet", "in_ωB97X-D3(BJ)": {"parts": [{"part": "Y", "count": 1, "Hirshfeld_charge_e": 0.78}, {"part": "NH2", "count": 1, "distances_Å": {"Y–N": 2.168}, "Hirshfeld_charge_e": -0.32}, {"part": "NEtMe", "count": 2, "distances_Å": {"Y–N": 2.166}, "Hirshfeld_charge_e": -0.23}], "angles_degrees": {"N–Y–N": [116, 122]}, "zero_point_energy_eV": 6.646, "atoms_Å": "Y 0.000 0.000 0.000; N -0.331 -1.643 1.376; H -1.191 -1.865 1.864; H 0.343 -2.344 1.661; C 2.950 -1.448 0.294; C 3.061 -0.534 -0.922; N 1.813 0.153 -1.175; C 1.897 1.001 -2.346; H 2.668 -0.880 1.199; H 3.904 -1.952 0.513; H 2.191 -2.232 0.130; H 3.887 0.192 -0.758; H 3.366 -1.141 -1.801; H 2.172 0.431 -3.258; H 0.925 1.484 -2.555; H 2.648 1.812 -2.237; C -3.200 0.194 0.774; C -2.860 1.520 0.103; N -1.463 1.574 -0.271; C -1.120 2.844 -0.879; H -4.268 0.132 1.036; H -2.980 -0.661 0.109; H -2.622 0.064 1.705; H -3.513 1.658 -0.786; H -3.118 2.350 0.795; H -1.673 3.032 -1.823; H -1.334 3.701 -0.207; H -0.043 2.889 -1.118"}}, {"species": "Y(NH2)(NEtMe)2⁺", "spin": "doublet", "⟨S²⟩_in_ωB97M-V": 0.75, "starts_relaxed": {"by the learned potential": 38, "by DFT": 3}, "in_ωB97X-D3(BJ)": {"parts": [{"part": "Y", "count": 1, "Hirshfeld_charge_e": 0.78, "Hirshfeld_spin": 0.02}, {"part": "NH2", "count": 1, "distances_Å": {"Y–N": 2.109}, "Hirshfeld_charge_e": -0.24, "Hirshfeld_spin": 0.0}, {"part": "NEtMe", "count": 1, "distances_Å": {"Y–N": 2.087}, "Hirshfeld_charge_e": -0.01, "Hirshfeld_spin": 0.02}, {"part": "NEtMe", "count": 1, "distances_Å": {"Y–N": 2.405}, "Hirshfeld_charge_e": 0.46, "Hirshfeld_spin": 0.95}], "angles_degrees": {"N–Y–N": [104, 105, 112]}, "zero_point_energy_eV": 6.623, "atoms_Å": "Y 0.000 0.000 0.000; N -0.340 1.858 0.939; H 0.238 2.683 0.820; H -1.070 2.121 1.593; C 2.319 -1.239 0.754; C 2.754 -0.672 -0.608; N 1.666 0.048 -1.256; C 2.061 0.707 -2.484; H 2.035 -0.444 1.477; H 3.141 -1.777 1.245; H 1.509 -1.996 0.670; H 3.623 -0.007 -0.436; H 3.118 -1.509 -1.235; H 2.403 -0.015 -3.249; H 1.209 1.263 -2.910; H 2.881 1.430 -2.320; C -1.160 -2.578 -1.083; C -2.108 -1.659 -1.846; N -1.855 -0.280 -1.505; C -2.654 0.702 -2.184; H -1.349 -3.636 -1.309; H -0.108 -2.380 -1.361; H -1.301 -2.480 0.012; H -1.992 -1.787 -2.939; H -3.167 -1.896 -1.626; H -2.352 0.737 -3.249; H -3.724 0.429 -2.164; H -2.505 1.694 -1.737"}}, {"species": "Y(NH2)(NEtMe)2⁻", "spin": "doublet", "⟨S²⟩_in_ωB97M-V": 0.75, "starts_relaxed": {"by the learned potential": 38, "by DFT": 3}, "in_ωB97X-D3(BJ)": {"parts": [{"part": "Y", "count": 1, "Hirshfeld_charge_e": 0.21, "Hirshfeld_spin": 0.85}, {"part": "NH2", "count": 1, "distances_Å": {"Y–N": 2.2}, "Hirshfeld_charge_e": -0.36, "Hirshfeld_spin": 0.02}, {"part": "NEtMe", "count": 1, "distances_Å": {"Y–N": 2.21}, "Hirshfeld_charge_e": -0.44, "Hirshfeld_spin": 0.08}, {"part": "NEtMe", "count": 1, "distances_Å": {"Y–N": 2.195}, "Hirshfeld_charge_e": -0.41, "Hirshfeld_spin": 0.05}], "angles_degrees": {"N–Y–N": [107, 109, 110]}, "zero_point_energy_eV": 6.555, "atoms_Å": "Y 0.000 0.000 0.000; N 0.448 -0.450 2.106; H 0.098 -0.006 2.947; H 1.040 -1.216 2.412; C 3.143 1.241 0.153; C 3.099 0.328 -1.071; N 1.815 -0.300 -1.224; C 1.745 -1.080 -2.432; H 2.390 2.044 0.067; H 4.135 1.711 0.269; H 2.912 0.678 1.072; H 3.359 0.932 -1.976; H 3.918 -0.428 -0.989; H 2.487 -1.913 -2.460; H 0.746 -1.543 -2.544; H 1.923 -0.471 -3.352; C 0.193 2.651 -2.368; C -0.335 3.176 -1.035; N -0.579 2.115 -0.097; C -1.193 2.601 1.113; H 0.391 3.476 -3.074; H 1.123 2.079 -2.224; H -0.542 1.971 -2.830; H 0.392 3.922 -0.627; H -1.267 3.760 -1.226; H -0.560 3.339 1.660; H -2.175 3.096 0.934; H -1.386 1.770 1.819"}}], "run_times": ["ωB97X-D3(BJ) relaxations of a neutral species, with its vibrations, and its single points in four functionals and with spin–orbit coupling, and its ions at that structure, its Hartree–Fock orbitals and its dipole in small fields, in PySCF, 2 runs (25 to 28 atoms): 1,370 to 1,531 s each on 16 vCPUs (AMD EPYC, Intel Xeon).", "search over the ions' shapes, conformers and spins, with the learned potential OrbMol-v2, 5 runs (3 to 28 atoms): 16 to 256 s each on 4 vCPUs (AMD EPYC).", "ωB97X-D3(BJ) relaxations of a cation, with its vibrations, and its single points in four functionals and with spin–orbit coupling, in PySCF, 2 runs (25 to 28 atoms): 891 to 2,046 s each on 16 vCPUs (Intel Xeon).", "ωB97X-D3(BJ) relaxations of an anion, with its vibrations, and its single points in four functionals and with spin–orbit coupling, in PySCF, 2 runs (25 to 28 atoms): 1,666 to 3,186 s each on 16 vCPUs (AMD EPYC).", "ωB97X-D3(BJ) relaxations of a neutral species, with its vibrations, and its single points in four functionals and with spin–orbit coupling, and its ions at that structure, its Hartree–Fock orbitals and its dipole in small fields, in PySCF, 2 runs (3 to 12 atoms): 36 to 809 s each on 4 vCPUs (AMD EPYC).", "ωB97X-D3(BJ) relaxations of a cation, with its vibrations, and its single points in four functionals and with spin–orbit coupling, in PySCF, 2 runs (3 to 12 atoms): 22 to 528 s each on 4 vCPUs (AMD EPYC).", "ωB97X-D3(BJ) relaxations of an anion, with its vibrations, and its single points in four functionals and with spin–orbit coupling, in PySCF, 2 runs (3 to 12 atoms): 26 to 595 s each on 4 vCPUs (AMD EPYC).", "search over shapes, conformers and spins, with the learned potential OrbMol-v2 (16 atoms): 44 s on 4 vCPUs (AMD EPYC).", "ωB97X-D3(BJ) relaxations of a neutral species, with its vibrations, and its single points in four functionals and with spin–orbit coupling, and its ions at that structure, its Hartree–Fock orbitals and its dipole in small fields, in PySCF (16 atoms): 1,182 s on 8 vCPUs (Intel Xeon).", "ωB97X-D3(BJ) relaxations of a cation, with its vibrations, and its single points in four functionals and with spin–orbit coupling, in PySCF (16 atoms): 433 s on 8 vCPUs (AMD EPYC).", "ωB97X-D3(BJ) relaxations of an anion, with its vibrations, and its single points in four functionals and with spin–orbit coupling, in PySCF (16 atoms): 669 s on 8 vCPUs (AMD EPYC)."]}